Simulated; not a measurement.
{"formula": "Rb2SrF4", "space_group": "Pbca", "property": "electric field gradients and quadrupole couplings", "method": {"name": "r²SCAN", "program": "dft", "known_error": "In our tests on 74 crystals, 83 quadrupole couplings of various elements lay typically 10% from the measured ones, and within 25% four times in five, though small ones can be far off."}, "notes": ["The gradients are for atoms at rest. Vzz is the tensor's principal value of largest size. A coupling is the size of eQVzz/h, for the isotope's tabulated quadrupole moment Q (Stone, IAEA, INDC(NDS)-0833, 2021). A site's number counts its element's sites in the structure's order.", "The remaining notes are on the crystal's structure and ground state.", "The gap of a halide in r²SCAN is typically 25 to 35% too narrow, by our tests."], "values": {"sites": {"Rb": {"Vzz_1e21_V_per_m2": 2.72, "asymmetry": 0.51, "Vzz_axis": "at 82° to its shortest bond (to F)", "isotope": "87Rb", "quadrupole_coupling_size_MHz": 8.79, "highest_NQR_line_MHz": 4.59}, "Sr": {"Vzz_1e21_V_per_m2": -2.15, "asymmetry": 0.72, "isotope": "87Sr", "quadrupole_coupling_size_MHz": 15.9, "highest_NQR_line_MHz": 2.53}, "F1": {"Vzz_1e21_V_per_m2": -0.49, "asymmetry": 0.57}, "F2": {"Vzz_1e21_V_per_m2": 0.36, "asymmetry": 0.56}}}, "structure": {"cell": {"a": 6.572, "b": 6.649, "c": 14.15}, "sites": [["Rb", "8c", 0.0072, 0.0446, 0.3468], ["Sr", "4a", 0, 0, 0], ["F", "8c", 0.0795, 0.0367, 0.8359], ["F", "8c", 0.2064, 0.2074, 0.5275]], "relaxed_in": "r²SCAN", "starting_structure": "a calculated one from the Alexandria database"}, "ground_state": {"method": "r²SCAN", "program": "dft", "energy_above_hull_meV_per_atom": 49, "magnetic_order": "none"}, "run_times": {"this_property": ["r²SCAN single point with electric field gradients (28 atoms, 64 k-points): 12 s on 16 vCPUs (Intel Xeon)."]}}